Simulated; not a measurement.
{"formula": "La2RuIn8", "space_group": "P4/mmm", "property": "plasma frequency and Fermi velocity", "method": {"name": "r²SCAN", "program": "The DFT code and BoltzTraP2 26.3.1", "known_error": "In our tests on 28 metals, its plasma frequencies missed the measured ones by 13% in the median and were mostly too high, most of all in the magnets Fe and FeSn, at 1.7 and 2.6 times the measured."}, "notes": ["BoltzTraP2 interpolated the bands from 484 irreducible k-points. The sums over the Fermi surface are at 300 K, without spin–orbit coupling. The plasma frequency is Drude's, unscreened. All electrons are taken to have one mean free path λ, which isn't calculated. Correlations that make electrons heavier are left out."], "structure": {"cell": {"a": 4.714, "c": 12.483}, "sites": [["La", "2g", 0, 0, 0.3052], ["Ru", "1a", 0, 0, 0], ["In", "2e", 0, 0.5, 0.5], ["In", "2h", 0.5, 0.5, 0.3051], ["In", "4i", 0, 0.5, 0.1166]], "relaxed_in": "r²SCAN", "starting_structure": "a calculated one, made by putting other elements into a structure from the Materials Project or the Crystallography Open Database and relaxing it with the learned potential PET-OMat"}, "values": {"plasma_frequency_eV": 3.95, "rms_fermi_velocity_1e5_m_per_s": 6.28, "resistivity_times_mean_free_path_1e-16_ohm_m2": 21.0, "lowest_plasma_frequency_eV": 3.02, "highest_plasma_frequency_eV": 4.33, "resistivity_times_mean_free_path_along_best_axis_1e-16_ohm_m2": 17.6, "resistivity_times_mean_free_path_along_worst_axis_1e-16_ohm_m2": 34.2}, "ground_state": {"method": "r²SCAN", "program": "dft", "energy_above_hull_meV_per_atom": 4, "magnetic_order": "none"}, "notes_on_the_results": {"notes": ["The plasma frequency is 4.33 eV in the ab plane and 3.02 along c, with a root mean square of 3.95. On their own k-mesh, these sums have 0.38 states per eV and atom at the Fermi level.", "The resistivity times λ is 17.6 × 10⁻¹⁶ Ω m² in the ab plane and 34.2 along c, with a harmonic mean of 21.0."]}, "run_times": {"this_property": ["r²SCAN single point with band energies (11 atoms, 196 k-points, bands at 40 k-points): 24 s on 4 vCPUs (AMD EPYC).", "r²SCAN single point with band energies, 6 runs (11 atoms, 196 k-points): from 12 s (bands at 90 k-points) to 24 s (bands at 320 k-points) on 16 vCPUs (AMD EPYC), summing to 1.9 min.", "BoltzTraP2, band interpolation and Boltzmann transport, 4 runs (11 atoms, 6 bands): from 3 s (40 irreducible k-points) to 5 s (484 irreducible k-points) on 4 vCPUs (AMD EPYC), summing to 16 s.", "Together these used 33 vCPU-minutes."]}}